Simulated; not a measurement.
{"formula": "Ba2Ag3InGe4", "space_group": "P-4m2", "property": "optical response and colour of a metal", "method": {"name": "r²SCAN", "program": "dft", "known_error": "In our tests on 21 metals, its reflectance near 633 nm missed the measured one by 4 percentage points in the median, but by 19 to 28 in copper, TiN and AuAl₂, and in an earlier test by 38 in VN."}, "notes": ["The spectrum is that of independent particles, without local fields or spin–orbit coupling. The free electrons' damping isn't calculated, but taken as 0.1 eV. The transitions between bands are smeared by 0.1 eV, and their lifetimes, which would smooth peaks and dips, are left out.", "A reflectance is a flat surface's at normal incidence, and the colour is that of its mirror reflection in daylight. They and ε are means over polarisations. The film is free-standing and has that mean ε, and the sunlight is AM1.5G. The sphere is far smaller than the wavelength, and a value for a range is a mean over photon energy. The dip is the lowest clear local minimum from 390 to 750 nm, and its place is only rough.", "r²SCAN puts the filled d bands of Ag too high, so any transitions from them begin too low, in a true metal by some tenths of an eV.", "The lowest plasmon is taken as the first energy at which ε₁ rises through zero with an ε₂ under 2, or under 5 if that zero is sharp. The strongest peak of energy loss can lie far higher. Over 8 eV ε₁ often grazes zero, so the plasmon can be many eV wide, and another zero could have counted. Its energy hasn't been tested against measurement."], "structure": {"cell": {"a": 4.579, "c": 11.324}, "sites": [["Ba", "2g", 0, 0.5, 0.2577], ["Ag", "1a", 0, 0, 0], ["Ag", "2g", 0, 0.5, 0.6238], ["In", "1b", 0.5, 0.5, 0], ["Ge", "1c", 0.5, 0.5, 0.5], ["Ge", "1d", 0, 0, 0.5], ["Ge", "2g", 0, 0.5, 0.8587]], "relaxed_in": "r²SCAN", "starting_structure": "a guess, made by putting other elements into a known structure and scaling its cell"}, "values": {"unscreened_plasma_energy_of_free_electrons_eV": 3.96, "least_unscreened_plasma_energy_over_polarisations_eV": 2.27, "polarisation_of_plasmon_and_onset": "across c", "lowest_plasmon_eV": 11.75, "interband_onset_eV": null, "reflectance_percent": {"450 nm": 49, "550 nm": 47, "633 nm": 45, "650 nm": 44}, "permittivity_at_633_nm": {"ε1": 4.1, "ε2": 14}, "dip_in_reflectance": {"wavelength_nm": 670, "reflectance_percent": 43}, "interband_ε2": {"0.5 eV": 65, "0.75 eV": 28, "1 eV": 18, "1.25 eV": 13, "1.5 eV": 13, "2 eV": 15, "3 eV": 13, "5 eV": 6.0}, "colour_CIELAB": {"L*": 74, "a*": 1, "b*": -2, "C*": 2}, "sunlight_absorbed_by_an_opaque_piece_percent": 45, "daylight_through_a_10_nm_film_percent": 30, "width_of_hyperbolic_range_eV": 0.0, "absorption_of_a_small_sphere_in_water_um2_per_um3": {"400 to 700 nm": 17, "700 to 1350 nm": 8.6}, "mean_interband_ε2_from_800_to_2500_nm": 23}, "ground_state": {"method": "r²SCAN", "program": "dft", "energy_above_hull_meV_per_atom": 53, "magnetic_order": "none"}, "notes_on_the_results": {"notes": ["The free electrons' plasma energy is 3.96 eV (4.6 across c and 2.3 along c). The plasmon is given for light polarised across c, where the crystal conducts best. That polarisation's ε₁ first rises through zero at 1.82 eV, but with an ε₂ of 11 that is too damped to count as a plasmon. The lowest zero that is sharp, or has little loss, is the plasmon at 11.75 eV.", "Up to 8 eV, the mean ε₂ of the transitions between bands has a local peak of 15 at 2.1 eV. For light polarised across c, the ε₂ of the transitions between bands is already over 1 at 0.3 eV, the lowest energy that is looked at, so no onset is given. A clear window, in which it stays under 1 just above the plasmon, is looked for only where the plasmon lies under 5 eV.", "Between 0.5 and 5 eV, a small sphere of it in water absorbs with its most prominent peak at 1.76 eV, where its cross-section for each volume is 14 μm² per μm³ and ε is −1.7 + 11i for the polarisation that absorbs most. By 5 eV that cross-section has risen further, to 88. The sphere's plasmon needs ε₁ near −3.5 and a small ε₂.", "From 2.59 eV to 3.86 eV, ε₁ is negative for one polarisation and positive for another, and that is the widest of several such stretches. But to count as hyperbolic it has to be larger in size than ε₂ in both, and no such range is 0.05 eV wide. Within that stretch it comes nearest at 2.81 eV, where ε is −1.8 + 14i across c and 1.8 + 14i along c."]}, "run_times": {"this_property": ["r²SCAN single point with independent-particle optics (10 atoms, 256 k-points, 128-point k-mesh for the optics, 151 bands, k·p interpolation between the k-points): 1.7 min on 4 vCPUs (AMD EPYC)."]}}